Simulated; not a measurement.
{"formula": "IrV2S4", "space_group": "C2/m", "property": "Mössbauer parameters", "of": {"nucleus": "193Ir"}, "method": {"name": "r²SCAN", "program": "dft", "known_error": "These runs use the DFT code's usual PAW data, as the ground state did."}, "notes": ["The hyperfine field rests on the calculated magnetic order, leaves out its orbital and dipolar parts, which can be as large, and isn't given as a value. It has hardly been tested at this nucleus, and may be several times off.", "Spin–orbit coupling is left out, which can move the gradients at and beside Ir. In our tests it moved some heavy elements' by next to nothing, and Bi's in Bi₂Se₃ by over half.", "The gradients are those of the magnetic state, whose order, uneven filling of the orbitals or slight distortion can give a site a gradient or an asymmetry that the structure's symmetry forbids.", "The remaining notes are on the crystal's structure and ground state.", "Without a U, r²SCAN can turn an insulating sulfide or selenide with moments into a metal, as r²SCAN did GaV₄S₈ in our tests, though most such metals had no gap in HSE06 either.", "r²SCAN can give a metal moments that are too large, or that the real one lacks, and can choose the wrong order."], "caution": "The crystal's structure or ground state is in some doubt; see the notes after the results.", "structure": {"cell": {"a": 12.207, "b": 3.466, "c": 5.962, "beta": 115.46}, "sites": [["Ir", "2a", 0, 0, 0], ["V", "4i", 0.2682, 0, 0.3107], ["S", "4i", 0.1108, 0, 0.4391], ["S", "4i", 0.3679, 0, 0.0219]], "relaxed_in": "r²SCAN", "starting_structure": "a calculated one from the Alexandria database"}, "values": {"sites": {"Ir": {"isomer_shift_mm_per_s": -1.2, "quadrupole_splitting_mm_per_s": 1.48, "Vzz_1e21_V_per_m2": 8.77, "asymmetry": 0.75, "Vzz_axis": "at 88° to its shortest bond (to S)", "contact_hyperfine_field_T": null}}}, "ground_state": {"method": "r²SCAN", "program": "dft", "energy_above_hull_meV_per_atom": 79, "magnetic_order": "antiferromagnetic"}, "notes_on_the_results": {"notes": ["The parameters are for atoms at rest. Velocities are for the γ ray of 73 keV. The splitting has the sign of eQVzz, for the ground level's tabulated quadrupole moment Q of +751 mb (Stone, IAEA, INDC(NDS)-0833, 2021).", "At Ir the calculation gives a contact hyperfine field of size 13.1 T.", "By Löwdin's projections in the DFT code, Ir's d orbitals hold 7.87 electrons, and dxy + dx²−y² − (dxz + dyz)/2 − dz² is +0.08, with z along the axis of Vzz. These counts move charge from anions to cations, so they compare only between sites with like neighbours, and to about 0.03 electron. A positive imbalance makes Vzz more positive, but uneven p orbitals, which aren't counted, often outweigh it.", "The isomer shift is against Ir metal, from the density at the nucleus by a straight line that is fitted to the measured shifts of 7 sites. So few sites make the known error itself unsure, and five of them are complex ions, which we calculated in salts of our own choice.", "The remaining notes are on the crystal's structure and ground state.", "In its magnetic order, a distortion shifts atoms by up to 0.02 Å, which is averaged out in the structure that is given."]}, "run_times": {"this_property": ["r²SCAN single point with electric field gradients (14 atoms, 900 k-points, spin-polarised): 1.7 min on 16 vCPUs (Intel Xeon).", "r²SCAN single point with electric field gradients on a coarser k-mesh as a check (14 atoms, 432 k-points, spin-polarised): 67 s on 16 vCPUs (Intel Xeon).", "r²SCAN single point (14 atoms, 432 k-points, spin-polarised): 54 s on 16 vCPUs (AMD EPYC).", "Together these used 60 vCPU-minutes."]}}